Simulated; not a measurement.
{"material": "amorphous Tb₀.₈Sr₀.₂O₁.₄ on 4H-SiC", "family": "amorphous insulators on GaN and silicon carbide", "design": {"channel": "4H-SiC", "host": "Tb", "guest": "Sr", "share": 0.2, "nitrogen": 0}, "what": "one periodic stack of amorphous Tb₀.₈Sr₀.₂O₁.₄ and 4H-SiC(0001), with two interfaces", "formula": "Sr8Tb32C120H24O68Si120", "method": "Quenched from the melt with the learned potential PET-MAD, and partly relaxed in r²SCAN (our DFT code) with the channel's inner planes held. The barriers use this stack's line-up, HSE06 edges for the channel, and dielectric-dependent PBE0 edges for the vibrating glass. The channel is two mirrored halves, whose backs are capped with hydrogen and face each other across a gap.", "check_against_measurements": {"summary": "Barriers for holes were compared with 18 photoemission values from three groups, mostly of simple oxides on GaN. A change of insulator within one group's values was 0.63 eV off, against 1.03 eV for predicting no change, but among the metal oxides alone it was hardly better than predicting no change. Barriers for electrons failed the same check (1.6 eV off, no better than no change), and oxynitrides, the interface's own dipole and the other properties are unchecked.", "properties": {"barrier for holes": {"bar": "missed, with an error in a change of 0.63 eV, where 0.5 was allowed and predicting no change gives 1.03", "least_change_taken_as_resolved": "0.65 eV"}}, "failed": {"barrier for electrons": "an error in a change of 1.63 eV, against a bar of 0.50 and 1.60 for predicting no change"}}, "known_limit": "Against 12 measured cases on GaN and SiC, ten of this method's conduction edges were within about 0.8 eV, as often high as low. MgO's was about 3 eV too low, and that of an oxide of Al and Ti 1.5 eV too high. So a change in the barrier for electrons between insulators was no better than predicting none. Where our DFT code holds a lanthanide's 4f shell in the core, it uses pslibrary's PAW files with an added f projector. That projector was set by agreement with VASP, so a repeat in VASP isn't wholly independent.", "caveats": ["The learned potential treated Tb as Y. DFT has Tb with its 4f shell in the core, so the edges leave out any 4f levels.", "By our own rule, a cell is partly crystallised if its cations' strongest Bragg peak is over half a perfect crystal's. Glassy ones have 0.15 to 0.4 of it, and some lie between.", "The hybrid's gaps of these glasses can miss those of real films by about 2 eV either way. Silica's is 9.9 eV against a measured 8.9 (Afanas'ev and Stesmans, 2000), and MgO's barriers on GaN are 2.3 eV for holes and 0.1 for electrons, against a measured 1.2 and 2.8 (Supardan and colleagues, 2019)."], "quench_ps": 13.8, "partly_crystallised": false, "strongest_bragg_peak_of_the_cations": 0.362, "barriers_ev": {"electrons": -0.028, "holes": 2.063}, "r2scan_gap_at_one_k_point_ev": 1.666, "largest_force_left_ev_angstrom": 0.127, "structure_from_learned_potential": {"lattice_angstrom": [[9.228, 5.328, 0.0], [-9.228, 5.328, 0.0], [0.0, 0.0, 48.18]], "sites_fractional": [["Si", 0.9995, 0.4971, 0.5698], ["Si", 0.1631, 0.8377, 0.5692], ["Si", 0.9988, 0.9976, 0.5685], ["Si", 0.1655, 0.3304, 0.5692], ["Si", 0.3264, 0.663, 0.5705], ["Si", 0.3361, 0.1732, 0.5696], ["Si", 0.5004, 0.5082, 0.5689], ["Si", 0.6638, 0.8332, 0.5579], ["Si", 0.4949, 1.0, 0.5696], ["Si", 0.6664, 0.338, 0.5714], ["Si", 0.8358, 0.6691, 0.5699], ["Si", 0.826, 0.1611, 0.5712], ["C", 0.1646, 0.668, 0.5565], ["C", 0.3323, 0.0032, 0.5559], ["C", 0.1654, 0.1651, 0.5558], ["C", 0.3301, 0.5006, 0.556], ["C", 0.4945, 0.8313, 0.5562], ["C", 0.5022, 0.3397, 0.5565], ["C", 0.6692, 0.6683, 0.5546], ["C", 0.8326, 0.0006, 0.555], ["C", 0.6633, 0.1679, 0.5572], ["C", 0.8334, 0.5007, 0.5568], ["C", 0.9974, 0.8332, 0.5551], ["C", 0.9963, 0.3284, 0.5568], ["Si", 0.1658, 0.6664, 0.5172], ["Si", 0.3332, 0.0012, 0.5169], ["Si", 0.1669, 0.1664, 0.5168], ["Si", 0.3319, 0.4995, 0.5169], ["Si", 0.4974, 0.8328, 0.5158], ["Si", 0.5004, 0.334, 0.5172], ["Si", 0.6676, 0.6657, 0.5154], ["Si", 0.8347, 0.0016, 0.5155], ["Si", 0.6662, 0.168, 0.5175], ["Si", 0.8335, 0.4999, 0.5173], ["Si", 0.9999, 0.833, 0.5165], ["Si", 0.9989, 0.3325, 0.5173], ["C", 0.1667, 0.5, 0.5036], ["C", 0.3333, 0.8333, 0.5036], ["C", 0.1667, 1.0, 0.5036], ["C", 0.3333, 0.3333, 0.5036], ["C", 0.5, 0.6667, 0.5036], ["C", 0.5, 0.1667, 0.5036], ["C", 0.6667, 0.5, 0.5036], ["C", 0.8333, 0.8333, 0.5036], ["C", 0.6667, 1.0, 0.5036], ["C", 0.8333, 0.3333, 0.5036], ["C", 0.0, 0.6667, 0.5036], ["C", 0.0, 0.1667, 0.5036], ["Si", 0.1667, 0.5, 0.4643], ["Si", 0.3333, 0.8333, 0.4643], ["Si", 0.1667, 1.0, 0.4643], ["Si", 0.3333, 0.3333, 0.4643], ["Si", 0.5, 0.6667, 0.4643], ["Si", 0.5, 0.1667, 0.4643], ["Si", 0.6667, 0.5, 0.4643], ["Si", 0.8333, 0.8333, 0.4643], ["Si", 0.6667, 1.0, 0.4643], ["Si", 0.8333, 0.3333, 0.4643], ["Si", 0.0, 0.6667, 0.4643], ["Si", 0.0, 0.1667, 0.4643], ["C", 0.1667, 0.6667, 0.4512], ["C", 0.3333, 0.0, 0.4512], ["C", 0.1667, 0.1667, 0.4512], ["C", 0.3333, 0.5, 0.4512], ["C", 0.5, 0.8333, 0.4512], ["C", 0.5, 0.3333, 0.4512], ["C", 0.6667, 0.6667, 0.4512], ["C", 0.8333, 0.0, 0.4512], ["C", 0.6667, 0.1667, 0.4512], ["C", 0.8333, 0.5, 0.4512], ["C", 0.0, 0.8333, 0.4512], ["C", 0.0, 0.3333, 0.4512], ["Si", 0.1667, 0.6667, 0.412], ["Si", 0.3333, 0.0, 0.412], ["Si", 0.1667, 0.1667, 0.412], ["Si", 0.3333, 0.5, 0.412], ["Si", 0.5, 0.8333, 0.412], ["Si", 0.5, 0.3333, 0.412], ["Si", 0.6667, 0.6667, 0.412], ["Si", 0.8333, 0.0, 0.412], ["Si", 0.6667, 0.1667, 0.412], ["Si", 0.8333, 0.5, 0.412], ["Si", 0.0, 0.8333, 0.412], ["Si", 0.0, 0.3333, 0.412], ["C", 1.0, 0.5, 0.3991], ["C", 0.1667, 0.8333, 0.3991], ["C", 0.0, 0.0, 0.3991], ["C", 0.1667, 0.3333, 0.3991], ["C", 0.3333, 0.6667, 0.3991], ["C", 0.3333, 0.1667, 0.3991], ["C", 0.5, 0.5, 0.3991], ["C", 0.6667, 0.8333, 0.3991], ["C", 0.5, 1.0, 0.3991], ["C", 0.6667, 0.3333, 0.3991], ["C", 0.8333, 0.6667, 0.3991], ["C", 0.8333, 0.1667, 0.3991], ["Si", 1.0, 0.5, 0.3597], ["Si", 0.1667, 0.8333, 0.3597], ["Si", 0.0, 0.0, 0.3597], ["Si", 0.1667, 0.3333, 0.3597], ["Si", 0.3333, 0.6667, 0.3597], ["Si", 0.3333, 0.1667, 0.3597], ["Si", 0.5, 0.5, 0.3597], ["Si", 0.6667, 0.8333, 0.3597], ["Si", 0.5, 1.0, 0.3597], ["Si", 0.6667, 0.3333, 0.3597], ["Si", 0.8333, 0.6667, 0.3597], ["Si", 0.8333, 0.1667, 0.3597], ["C", 0.1667, 0.6667, 0.3467], ["C", 0.3333, 0.0, 0.3467], ["C", 0.1667, 0.1667, 0.3467], ["C", 0.3333, 0.5, 0.3467], ["C", 0.5, 0.8333, 0.3467], ["C", 0.5, 0.3333, 0.3467], ["C", 0.6667, 0.6667, 0.3467], ["C", 0.8333, 0.0, 0.3467], ["C", 0.6667, 0.1667, 0.3467], ["C", 0.8333, 0.5, 0.3467], ["C", 0.0, 0.8333, 0.3467], ["C", 0.0, 0.3333, 0.3467], ["H", 0.1667, 0.6667, 0.3245], ["H", 0.3333, 0.0, 0.3245], ["H", 0.1667, 0.1667, 0.3245], ["H", 0.3333, 0.5, 0.3245], ["H", 0.5, 0.8333, 0.3245], ["H", 0.5, 0.3333, 0.3245], ["H", 0.6667, 0.6667, 0.3245], ["H", 0.8333, 0.0, 0.3245], ["H", 0.6667, 0.1667, 0.3245], ["H", 0.8333, 0.5, 0.3245], ["H", 0.0, 0.8333, 0.3245], ["H", 0.0, 0.3333, 0.3245], ["Si", 0.0024, 0.5039, 0.9972], ["Si", 0.1684, 0.8393, 0.9997], ["Si", 0.0005, 0.0017, 0.9991], ["Si", 0.1658, 0.3344, 0.0078], ["Si", 0.3337, 0.6734, 0.9986], ["Si", 0.3369, 0.1759, 0.9996], ["Si", 0.5003, 0.5025, 0.9986], ["Si", 0.6688, 0.8372, 0.9988], ["Si", 0.4979, 0.0041, 0.9994], ["Si", 0.6659, 0.3346, 0.9991], ["Si", 0.8317, 0.6694, 0.9989], ["Si", 0.8309, 0.166, 0.0004], ["C", 0.1664, 0.669, 0.0119], ["C", 0.3335, 0.0059, 0.0132], ["C", 0.1667, 0.1681, 0.0136], ["C", 0.333, 0.504, 0.0123], ["C", 0.5005, 0.8363, 0.0122], ["C", 0.5022, 0.3389, 0.013], ["C", 0.6653, 0.6693, 0.0125], ["C", 0.8342, 0.0016, 0.013], ["C", 0.666, 0.1681, 0.0131], ["C", 0.8359, 0.5025, 0.0117], ["C", 0.9998, 0.8355, 0.0126], ["C", 0.999, 0.3365, 0.0126], ["Si", 0.1663, 0.6673, 0.0516], ["Si", 0.3337, 0.0012, 0.052], ["Si", 0.1666, 0.1658, 0.053], ["Si", 0.3343, 0.5016, 0.0527], ["Si", 0.5002, 0.8341, 0.0517], ["Si", 0.5011, 0.3345, 0.0519], ["Si", 0.6667, 0.6671, 0.0517], ["Si", 0.8328, 0.9993, 0.052], ["Si", 0.6658, 0.1664, 0.0521], ["Si", 0.8341, 0.5009, 0.0514], ["Si", 0.9995, 0.8333, 0.0518], ["Si", 0.999, 0.3342, 0.0528], ["C", 0.1667, 0.5, 0.0652], ["C", 0.3333, 0.8333, 0.0652], ["C", 0.1667, 1.0, 0.0652], ["C", 0.3333, 0.3333, 0.0652], ["C", 0.5, 0.6667, 0.0652], ["C", 0.5, 0.1667, 0.0652], ["C", 0.6667, 0.5, 0.0652], ["C", 0.8333, 0.8333, 0.0652], ["C", 0.6667, 1.0, 0.0652], ["C", 0.8333, 0.3333, 0.0652], ["C", 0.0, 0.6667, 0.0652], ["C", 0.0, 0.1667, 0.0652], ["Si", 0.1667, 0.5, 0.1045], ["Si", 0.3333, 0.8333, 0.1045], ["Si", 0.1667, 1.0, 0.1045], ["Si", 0.3333, 0.3333, 0.1045], ["Si", 0.5, 0.6667, 0.1045], ["Si", 0.5, 0.1667, 0.1045], ["Si", 0.6667, 0.5, 0.1045], ["Si", 0.8333, 0.8333, 0.1045], ["Si", 0.6667, 1.0, 0.1045], ["Si", 0.8333, 0.3333, 0.1045], ["Si", 0.0, 0.6667, 0.1045], ["Si", 0.0, 0.1667, 0.1045], ["C", 0.1667, 0.6667, 0.1176], ["C", 0.3333, 0.0, 0.1176], ["C", 0.1667, 0.1667, 0.1176], ["C", 0.3333, 0.5, 0.1176], ["C", 0.5, 0.8333, 0.1176], ["C", 0.5, 0.3333, 0.1176], ["C", 0.6667, 0.6667, 0.1176], ["C", 0.8333, 0.0, 0.1176], ["C", 0.6667, 0.1667, 0.1176], ["C", 0.8333, 0.5, 0.1176], ["C", 0.0, 0.8333, 0.1176], ["C", 0.0, 0.3333, 0.1176], ["Si", 0.1667, 0.6667, 0.1568], ["Si", 0.3333, 0.0, 0.1568], ["Si", 0.1667, 0.1667, 0.1568], ["Si", 0.3333, 0.5, 0.1568], ["Si", 0.5, 0.8333, 0.1568], ["Si", 0.5, 0.3333, 0.1568], ["Si", 0.6667, 0.6667, 0.1568], ["Si", 0.8333, 0.0, 0.1568], ["Si", 0.6667, 0.1667, 0.1568], ["Si", 0.8333, 0.5, 0.1568], ["Si", 0.0, 0.8333, 0.1568], ["Si", 0.0, 0.3333, 0.1568], ["C", 1.0, 0.5, 0.1697], ["C", 0.1667, 0.8333, 0.1697], ["C", 0.0, 0.0, 0.1697], ["C", 0.1667, 0.3333, 0.1697], ["C", 0.3333, 0.6667, 0.1697], ["C", 0.3333, 0.1667, 0.1697], ["C", 0.5, 0.5, 0.1697], ["C", 0.6667, 0.8333, 0.1697], ["C", 0.5, 1.0, 0.1697], ["C", 0.6667, 0.3333, 0.1697], ["C", 0.8333, 0.6667, 0.1697], ["C", 0.8333, 0.1667, 0.1697], ["Si", 1.0, 0.5, 0.209], ["Si", 0.1667, 0.8333, 0.209], ["Si", 0.0, 0.0, 0.209], ["Si", 0.1667, 0.3333, 0.209], ["Si", 0.3333, 0.6667, 0.209], ["Si", 0.3333, 0.1667, 0.209], ["Si", 0.5, 0.5, 0.209], ["Si", 0.6667, 0.8333, 0.209], ["Si", 0.5, 1.0, 0.209], ["Si", 0.6667, 0.3333, 0.209], ["Si", 0.8333, 0.6667, 0.209], ["Si", 0.8333, 0.1667, 0.209], ["C", 0.1667, 0.6667, 0.2221], ["C", 0.3333, 0.0, 0.2221], ["C", 0.1667, 0.1667, 0.2221], ["C", 0.3333, 0.5, 0.2221], ["C", 0.5, 0.8333, 0.2221], ["C", 0.5, 0.3333, 0.2221], ["C", 0.6667, 0.6667, 0.2221], ["C", 0.8333, 0.0, 0.2221], ["C", 0.6667, 0.1667, 0.2221], ["C", 0.8333, 0.5, 0.2221], ["C", 0.0, 0.8333, 0.2221], ["C", 0.0, 0.3333, 0.2221], ["H", 0.1667, 0.6667, 0.2443], ["H", 0.3333, 0.0, 0.2443], ["H", 0.1667, 0.1667, 0.2443], ["H", 0.3333, 0.5, 0.2443], ["H", 0.5, 0.8333, 0.2443], ["H", 0.5, 0.3333, 0.2443], ["H", 0.6667, 0.6667, 0.2443], ["H", 0.8333, 0.0, 0.2443], ["H", 0.6667, 0.1667, 0.2443], ["H", 0.8333, 0.5, 0.2443], ["H", 0.0, 0.8333, 0.2443], ["H", 0.0, 0.3333, 0.2443], ["O", 0.5821, 0.4907, 0.8695], ["O", 0.1325, 0.5805, 0.8977], ["Tb", 0.4853, 0.4065, 0.6354], ["O", 0.1744, 0.8464, 0.9661], ["Tb", 0.872, 0.1803, 0.6815], ["O", 0.633, 0.1135, 0.8228], ["Tb", 0.0747, 0.3826, 0.7517], ["O", 0.4176, 0.9333, 0.6669], ["O", 0.8312, 0.674, 0.6035], ["O", 0.6451, 0.7484, 0.7272], ["O", 0.3877, 0.0947, 0.8604], ["Tb", 0.1027, 0.2386, 0.8119], ["O", 0.9689, 0.0062, 0.8181], ["O", 0.8121, 0.3194, 0.8665], ["Tb", 0.3703, 0.2988, 0.8593], ["Tb", 0.1843, 0.8268, 0.7642], ["O", 0.0034, 0.4888, 0.6035], ["Tb", 0.8003, 0.5268, 0.871], ["O", 0.5193, 0.5487, 0.6012], ["Tb", 0.1702, 0.4717, 0.6355], ["O", 0.3779, 0.5252, 0.6572], ["O", 0.1458, 0.9415, 0.9064], ["Sr", 0.7153, 0.0427, 0.7458], ["O", 0.9555, 0.7688, 0.7717], ["O", 0.4607, 0.8725, 0.7285], ["O", 0.3424, 0.1927, 0.6031], ["Tb", 0.8648, 0.5264, 0.6327], ["O", 0.7916, 0.5159, 0.8212], ["O", 0.723, 0.9606, 0.8619], ["Tb", 0.6527, 0.6124, 0.9339], ["O", 0.9553, 0.2068, 0.723], ["Sr", 0.2781, 0.6534, 0.8196], ["Tb", 0.4405, 0.6968, 0.7521], ["Tb", 0.6834, 0.3711, 0.6962], ["O", 0.4052, 0.2745, 0.8141], ["O", 0.7029, 0.0867, 0.9165], ["Tb", 0.0854, 0.6306, 0.7001], ["O", 0.3619, 0.0598, 0.7691], ["Tb", 0.8731, 0.0376, 0.9367], ["O", 0.8599, 0.5487, 0.7187], ["Tb", 0.5834, 0.5283, 0.8155], ["O", 0.0326, 0.2854, 0.9182], ["Tb", 0.828, 0.3293, 0.8184], ["O", 0.5763, 0.5128, 0.7696], ["O", 0.6707, 0.3482, 0.6057], ["Sr", 0.7452, 0.8533, 0.6205], ["O", 0.9888, 0.7461, 0.8621], ["O", 0.4777, 0.976, 0.6028], ["O", 0.7355, 0.9709, 0.6611], ["Tb", 0.3109, 0.0267, 0.9393], ["Tb", 0.1535, 0.1429, 0.6302], ["Sr", 0.9609, 0.9608, 0.8747], ["O", 0.402, 0.5298, 0.8379], ["O", 0.4898, 0.5074, 0.9653], ["Tb", 0.7688, 0.6584, 0.7449], ["O", 0.6566, 0.1567, 0.705], ["O", 0.2116, 0.6318, 0.7697], ["O", 0.0567, 0.4095, 0.8294], ["Tb", 0.8022, 0.313, 0.9364], ["O", 0.485, 0.0002, 0.9656], ["O", 0.0087, 0.0127, 0.9658], ["Tb", 0.4057, 0.0594, 0.8154], ["O", 0.0102, 0.4945, 0.9626], ["O", 0.1795, 0.8411, 0.7183], ["O", 0.985, 0.9907, 0.602], ["Tb", 0.4019, 0.2817, 0.7625], ["O", 0.8236, 0.6712, 0.9653], ["Tb", 0.4086, 0.0214, 0.7072], ["O", 0.1732, 0.3265, 0.6031], ["O", 0.4236, 0.8258, 0.8564], ["O", 0.7219, 0.7456, 0.8303], ["Tb", 0.2917, 0.8255, 0.6305], ["Sr", 0.6368, 0.1341, 0.6365], ["Tb", 0.2174, 0.51, 0.9324], ["O", 0.3318, 0.1896, 0.9666], ["O", 0.8376, 0.1731, 0.9669], ["Sr", 0.5276, 0.778, 0.6844], ["O", 0.3307, 0.2133, 0.6594], ["Sr", 0.0049, 0.7031, 0.9322], ["O", 0.1561, 0.851, 0.6024], ["Tb", 0.5517, 0.7107, 0.8697], ["O", 0.566, 0.8346, 0.7852], ["O", 0.1979, 0.8484, 0.8137], ["Tb", 0.5151, 0.8603, 0.9359], ["Tb", 0.2354, 0.8502, 0.8758], ["O", 0.4071, 0.9381, 0.908], ["O", 0.3174, 0.6639, 0.6045], ["O", 0.2011, 0.523, 0.7156], ["Tb", 0.0382, 0.365, 0.8755], ["O", 0.8405, 0.3557, 0.6643], ["O", 0.1418, 0.2343, 0.8594], ["Tb", 0.9529, 0.7829, 0.8175], ["O", 0.6792, 0.4957, 0.6598], ["O", 0.7692, 0.8214, 0.91], ["Sr", 0.271, 0.3394, 0.6943], ["O", 0.6768, 0.8487, 0.9645], ["O", 0.8036, 0.123, 0.6036], ["Tb", 0.6002, 0.0635, 0.8741], ["O", 0.3348, 0.6763, 0.9645], ["O", 0.6647, 0.3272, 0.9658], ["O", 0.22, 0.3207, 0.7697], ["O", 0.0791, 0.2596, 0.6585], ["O", 0.4598, 0.2766, 0.7189], ["O", 0.4469, 0.6391, 0.9124], ["Tb", 0.7313, 0.9529, 0.817], ["O", 0.1083, 0.6379, 0.6545], ["O", 0.9027, 0.2227, 0.7864], ["O", 0.7783, 0.4987, 0.9156]]}, "structure_after_r2scan": {"lattice_angstrom": [[9.228, 5.328, 0.0], [-9.228, 5.328, 0.0], [0.0, 0.0, 48.18]], "sites_fractional": [["Si", 0.0014, 0.4957, 0.5698], ["Si", 0.1635, 0.8367, 0.5695], ["Si", 0.9978, 0.9947, 0.5681], ["Si", 0.1658, 0.328, 0.5688], ["Si", 0.3278, 0.6615, 0.5703], ["Si", 0.3372, 0.1713, 0.5691], ["Si", 0.5002, 0.5059, 0.5689], ["Si", 0.6644, 0.8322, 0.5582], ["Si", 0.4953, 0.9979, 0.5693], ["Si", 0.667, 0.3357, 0.5713], ["Si", 0.8367, 0.6664, 0.5699], ["Si", 0.827, 0.1596, 0.571], ["C", 0.1657, 0.6674, 0.5567], ["C", 0.3326, 0.0013, 0.5559], ["C", 0.1656, 0.163, 0.5557], ["C", 0.3305, 0.4987, 0.556], ["C", 0.4952, 0.8299, 0.5559], ["C", 0.5032, 0.3385, 0.5564], ["C", 0.6696, 0.6671, 0.5549], ["C", 0.8328, 0.9993, 0.5548], ["C", 0.6638, 0.1661, 0.5573], ["C", 0.8344, 0.4987, 0.557], ["C", 0.9979, 0.8309, 0.5552], ["C", 0.9972, 0.3272, 0.5567], ["Si", 0.166, 0.6663, 0.5173], ["Si", 0.3332, 0.0009, 0.517], ["Si", 0.1669, 0.1657, 0.5167], ["Si", 0.3319, 0.4991, 0.5169], ["Si", 0.4976, 0.8324, 0.5157], ["Si", 0.5006, 0.3339, 0.5172], ["Si", 0.6678, 0.6657, 0.5154], ["Si", 0.8345, 0.0012, 0.5154], ["Si", 0.6661, 0.1678, 0.5175], ["Si", 0.8339, 0.4997, 0.5174], ["Si", 0.0001, 0.8325, 0.5165], ["Si", 0.999, 0.3322, 0.5173], ["C", 0.1667, 0.5, 0.5036], ["C", 0.3333, 0.8333, 0.5036], ["C", 0.1667, 1.0, 0.5036], ["C", 0.3333, 0.3333, 0.5036], ["C", 0.5, 0.6667, 0.5036], ["C", 0.5, 0.1667, 0.5036], ["C", 0.6667, 0.5, 0.5036], ["C", 0.8333, 0.8333, 0.5036], ["C", 0.6667, 1.0, 0.5036], ["C", 0.8333, 0.3333, 0.5036], ["C", 0.0, 0.6667, 0.5036], ["C", 0.0, 0.1667, 0.5036], ["Si", 0.1667, 0.5, 0.4643], ["Si", 0.3333, 0.8333, 0.4643], ["Si", 0.1667, 1.0, 0.4643], ["Si", 0.3333, 0.3333, 0.4643], ["Si", 0.5, 0.6667, 0.4643], ["Si", 0.5, 0.1667, 0.4643], ["Si", 0.6667, 0.5, 0.4643], ["Si", 0.8333, 0.8333, 0.4643], ["Si", 0.6667, 1.0, 0.4643], ["Si", 0.8333, 0.3333, 0.4643], ["Si", 0.0, 0.6667, 0.4643], ["Si", 0.0, 0.1667, 0.4643], ["C", 0.1667, 0.6667, 0.4512], ["C", 0.3333, 0.0, 0.4512], ["C", 0.1667, 0.1667, 0.4512], ["C", 0.3333, 0.5, 0.4512], ["C", 0.5, 0.8333, 0.4512], ["C", 0.5, 0.3333, 0.4512], ["C", 0.6667, 0.6667, 0.4512], ["C", 0.8333, 0.0, 0.4512], ["C", 0.6667, 0.1667, 0.4512], ["C", 0.8333, 0.5, 0.4512], ["C", 0.0, 0.8333, 0.4512], ["C", 0.0, 0.3333, 0.4512], ["Si", 0.1667, 0.6667, 0.412], ["Si", 0.3333, 0.0, 0.412], ["Si", 0.1667, 0.1667, 0.412], ["Si", 0.3333, 0.5, 0.412], ["Si", 0.5, 0.8333, 0.412], ["Si", 0.5, 0.3333, 0.412], ["Si", 0.6667, 0.6667, 0.412], ["Si", 0.8333, 0.0, 0.412], ["Si", 0.6667, 0.1667, 0.412], ["Si", 0.8333, 0.5, 0.412], ["Si", 0.0, 0.8333, 0.412], ["Si", 0.0, 0.3333, 0.412], ["C", 1.0, 0.5, 0.3991], ["C", 0.1667, 0.8333, 0.3991], ["C", 0.0, 0.0, 0.3991], ["C", 0.1667, 0.3333, 0.3991], ["C", 0.3333, 0.6667, 0.3991], ["C", 0.3333, 0.1667, 0.3991], ["C", 0.5, 0.5, 0.3991], ["C", 0.6667, 0.8333, 0.3991], ["C", 0.5, 1.0, 0.3991], ["C", 0.6667, 0.3333, 0.3991], ["C", 0.8333, 0.6667, 0.3991], ["C", 0.8333, 0.1667, 0.3991], ["Si", 1.0, 0.5, 0.3597], ["Si", 0.1667, 0.8333, 0.3597], ["Si", 0.0, 0.0, 0.3597], ["Si", 0.1667, 0.3333, 0.3597], ["Si", 0.3333, 0.6667, 0.3597], ["Si", 0.3333, 0.1667, 0.3597], ["Si", 0.5, 0.5, 0.3597], ["Si", 0.6667, 0.8333, 0.3597], ["Si", 0.5, 1.0, 0.3597], ["Si", 0.6667, 0.3333, 0.3597], ["Si", 0.8333, 0.6667, 0.3597], ["Si", 0.8333, 0.1667, 0.3597], ["C", 0.1667, 0.6667, 0.3467], ["C", 0.3333, 0.0, 0.3467], ["C", 0.1667, 0.1667, 0.3467], ["C", 0.3333, 0.5, 0.3467], ["C", 0.5, 0.8333, 0.3467], ["C", 0.5, 0.3333, 0.3467], ["C", 0.6667, 0.6667, 0.3467], ["C", 0.8333, 0.0, 0.3467], ["C", 0.6667, 0.1667, 0.3467], ["C", 0.8333, 0.5, 0.3467], ["C", 0.0, 0.8333, 0.3467], ["C", 0.0, 0.3333, 0.3467], ["H", 0.1667, 0.6667, 0.3245], ["H", 0.3333, 0.0, 0.3245], ["H", 0.1667, 0.1667, 0.3245], ["H", 0.3333, 0.5, 0.3245], ["H", 0.5, 0.8333, 0.3245], ["H", 0.5, 0.3333, 0.3245], ["H", 0.6667, 0.6667, 0.3245], ["H", 0.8333, 0.0, 0.3245], ["H", 0.6667, 0.1667, 0.3245], ["H", 0.8333, 0.5, 0.3245], ["H", 0.0, 0.8333, 0.3245], ["H", 0.0, 0.3333, 0.3245], ["Si", 0.0027, 0.5012, 0.9976], ["Si", 0.1679, 0.836, 0.9998], ["Si", 0.0016, 0.9995, 0.9997], ["Si", 0.1662, 0.3322, 0.0079], ["Si", 0.3335, 0.6707, 0.9991], ["Si", 0.3371, 0.1731, 0.9993], ["Si", 0.4995, 0.4999, 0.999], ["Si", 0.6705, 0.8356, 0.9995], ["Si", 0.4985, 0.0009, 0.9995], ["Si", 0.6663, 0.3324, 0.9989], ["Si", 0.8313, 0.6661, 0.9993], ["Si", 0.8319, 0.163, 0.0008], ["C", 0.1666, 0.6671, 0.0122], ["C", 0.3336, 0.0031, 0.0129], ["C", 0.1677, 0.1666, 0.0136], ["C", 0.3329, 0.5021, 0.0126], ["C", 0.5013, 0.8341, 0.0123], ["C", 0.5023, 0.3363, 0.0129], ["C", 0.6655, 0.6669, 0.0127], ["C", 0.8354, 0.9997, 0.0135], ["C", 0.6664, 0.166, 0.0129], ["C", 0.8358, 0.5, 0.0117], ["C", 0.9997, 0.8326, 0.0127], ["C", 0.9992, 0.3342, 0.0128], ["Si", 0.1661, 0.6669, 0.0516], ["Si", 0.3338, 0.0008, 0.0519], ["Si", 0.1668, 0.1657, 0.0531], ["Si", 0.3339, 0.501, 0.0528], ["Si", 0.5002, 0.8337, 0.0517], ["Si", 0.5012, 0.3339, 0.0518], ["Si", 0.6667, 0.6666, 0.0518], ["Si", 0.833, 0.999, 0.0522], ["Si", 0.6658, 0.1659, 0.0519], ["Si", 0.8341, 0.5004, 0.0513], ["Si", 0.9994, 0.8327, 0.0518], ["Si", 0.9991, 0.3338, 0.0529], ["C", 0.1667, 0.5, 0.0652], ["C", 0.3333, 0.8333, 0.0652], ["C", 0.1667, 1.0, 0.0652], ["C", 0.3333, 0.3333, 0.0652], ["C", 0.5, 0.6667, 0.0652], ["C", 0.5, 0.1667, 0.0652], ["C", 0.6667, 0.5, 0.0652], ["C", 0.8333, 0.8333, 0.0652], ["C", 0.6667, 1.0, 0.0652], ["C", 0.8333, 0.3333, 0.0652], ["C", 0.0, 0.6667, 0.0652], ["C", 0.0, 0.1667, 0.0652], ["Si", 0.1667, 0.5, 0.1045], ["Si", 0.3333, 0.8333, 0.1045], ["Si", 0.1667, 1.0, 0.1045], ["Si", 0.3333, 0.3333, 0.1045], ["Si", 0.5, 0.6667, 0.1045], ["Si", 0.5, 0.1667, 0.1045], ["Si", 0.6667, 0.5, 0.1045], ["Si", 0.8333, 0.8333, 0.1045], ["Si", 0.6667, 1.0, 0.1045], ["Si", 0.8333, 0.3333, 0.1045], ["Si", 0.0, 0.6667, 0.1045], ["Si", 0.0, 0.1667, 0.1045], ["C", 0.1667, 0.6667, 0.1176], ["C", 0.3333, 0.0, 0.1176], ["C", 0.1667, 0.1667, 0.1176], ["C", 0.3333, 0.5, 0.1176], ["C", 0.5, 0.8333, 0.1176], ["C", 0.5, 0.3333, 0.1176], ["C", 0.6667, 0.6667, 0.1176], ["C", 0.8333, 0.0, 0.1176], ["C", 0.6667, 0.1667, 0.1176], ["C", 0.8333, 0.5, 0.1176], ["C", 0.0, 0.8333, 0.1176], ["C", 0.0, 0.3333, 0.1176], ["Si", 0.1667, 0.6667, 0.1568], ["Si", 0.3333, 0.0, 0.1568], ["Si", 0.1667, 0.1667, 0.1568], ["Si", 0.3333, 0.5, 0.1568], ["Si", 0.5, 0.8333, 0.1568], ["Si", 0.5, 0.3333, 0.1568], ["Si", 0.6667, 0.6667, 0.1568], ["Si", 0.8333, 0.0, 0.1568], ["Si", 0.6667, 0.1667, 0.1568], ["Si", 0.8333, 0.5, 0.1568], ["Si", 0.0, 0.8333, 0.1568], ["Si", 0.0, 0.3333, 0.1568], ["C", 1.0, 0.5, 0.1697], ["C", 0.1667, 0.8333, 0.1697], ["C", 0.0, 0.0, 0.1697], ["C", 0.1667, 0.3333, 0.1697], ["C", 0.3333, 0.6667, 0.1697], ["C", 0.3333, 0.1667, 0.1697], ["C", 0.5, 0.5, 0.1697], ["C", 0.6667, 0.8333, 0.1697], ["C", 0.5, 1.0, 0.1697], ["C", 0.6667, 0.3333, 0.1697], ["C", 0.8333, 0.6667, 0.1697], ["C", 0.8333, 0.1667, 0.1697], ["Si", 1.0, 0.5, 0.209], ["Si", 0.1667, 0.8333, 0.209], ["Si", 0.0, 0.0, 0.209], ["Si", 0.1667, 0.3333, 0.209], ["Si", 0.3333, 0.6667, 0.209], ["Si", 0.3333, 0.1667, 0.209], ["Si", 0.5, 0.5, 0.209], ["Si", 0.6667, 0.8333, 0.209], ["Si", 0.5, 1.0, 0.209], ["Si", 0.6667, 0.3333, 0.209], ["Si", 0.8333, 0.6667, 0.209], ["Si", 0.8333, 0.1667, 0.209], ["C", 0.1667, 0.6667, 0.2221], ["C", 0.3333, 0.0, 0.2221], ["C", 0.1667, 0.1667, 0.2221], ["C", 0.3333, 0.5, 0.2221], ["C", 0.5, 0.8333, 0.2221], ["C", 0.5, 0.3333, 0.2221], ["C", 0.6667, 0.6667, 0.2221], ["C", 0.8333, 0.0, 0.2221], ["C", 0.6667, 0.1667, 0.2221], ["C", 0.8333, 0.5, 0.2221], ["C", 0.0, 0.8333, 0.2221], ["C", 0.0, 0.3333, 0.2221], ["H", 0.1667, 0.6667, 0.2443], ["H", 0.3333, 0.0, 0.2443], ["H", 0.1667, 0.1667, 0.2443], ["H", 0.3333, 0.5, 0.2443], ["H", 0.5, 0.8333, 0.2443], ["H", 0.5, 0.3333, 0.2443], ["H", 0.6667, 0.6667, 0.2443], ["H", 0.8333, 0.0, 0.2443], ["H", 0.6667, 0.1667, 0.2443], ["H", 0.8333, 0.5, 0.2443], ["H", 0.0, 0.8333, 0.2443], ["H", 0.0, 0.3333, 0.2443], ["O", 0.5748, 0.4639, 0.8714], ["O", 0.1389, 0.5717, 0.8969], ["Tb", 0.4918, 0.3947, 0.6348], ["O", 0.1734, 0.8393, 0.966], ["Tb", 0.879, 0.1645, 0.6799], ["O", 0.6361, 0.0859, 0.8219], ["Tb", 0.08, 0.3648, 0.7519], ["O", 0.4288, 0.9185, 0.6675], ["O", 0.8314, 0.6673, 0.6037], ["O", 0.6522, 0.7318, 0.7284], ["O", 0.3927, 0.0739, 0.8603], ["Tb", 0.1015, 0.2141, 0.8118], ["O", 0.9586, 0.9792, 0.8176], ["O", 0.8144, 0.3, 0.8653], ["Tb", 0.3666, 0.2725, 0.8595], ["Tb", 0.1827, 0.8064, 0.7644], ["O", 0.0083, 0.4866, 0.6035], ["Tb", 0.7961, 0.5051, 0.8705], ["O", 0.5191, 0.5429, 0.6015], ["Tb", 0.1782, 0.4656, 0.6351], ["O", 0.3848, 0.5133, 0.6571], ["O", 0.1491, 0.9277, 0.9058], ["Sr", 0.7385, 0.0207, 0.7431], ["O", 0.9548, 0.7491, 0.7714], ["O", 0.476, 0.8618, 0.7308], ["O", 0.3467, 0.1905, 0.6026], ["Tb", 0.8711, 0.5222, 0.6329], ["O", 0.7871, 0.4932, 0.8205], ["O", 0.7169, 0.9316, 0.8628], ["Tb", 0.6494, 0.5872, 0.934], ["O", 0.9773, 0.1948, 0.7207], ["Sr", 0.2849, 0.631, 0.818], ["Tb", 0.435, 0.6685, 0.7506], ["Tb", 0.6949, 0.3533, 0.6961], ["O", 0.4027, 0.25, 0.814], ["O", 0.7039, 0.0735, 0.9167], ["Tb", 0.1015, 0.6145, 0.7008], ["O", 0.3628, 0.0366, 0.7692], ["Tb", 0.8736, 0.0239, 0.937], ["O", 0.8753, 0.5249, 0.7194], ["Tb", 0.5766, 0.5093, 0.8145], ["O", 0.0317, 0.2782, 0.9189], ["Tb", 0.8274, 0.3076, 0.8173], ["O", 0.5891, 0.4803, 0.7689], ["O", 0.672, 0.3443, 0.6058], ["Sr", 0.7424, 0.8385, 0.6195], ["O", 0.9887, 0.7231, 0.8622], ["O", 0.4779, 0.972, 0.6026], ["O", 0.7461, 0.9496, 0.6617], ["Tb", 0.3149, 0.0171, 0.9393], ["Tb", 0.1558, 0.1328, 0.6288], ["Sr", 0.956, 0.9348, 0.8748], ["O", 0.394, 0.4981, 0.8392], ["O", 0.4853, 0.5032, 0.9658], ["Tb", 0.7738, 0.6331, 0.7441], ["O", 0.6741, 0.1396, 0.7057], ["O", 0.2035, 0.6091, 0.7685], ["O", 0.0557, 0.3849, 0.8282], ["Tb", 0.8073, 0.3032, 0.9369], ["O", 0.4869, 0.9932, 0.9656], ["O", 0.0122, 0.0084, 0.9665], ["Tb", 0.4073, 0.0347, 0.8156], ["O", 0.0109, 0.4889, 0.963], ["O", 0.1897, 0.8249, 0.7181], ["O", 0.98, 0.9841, 0.6016], ["Tb", 0.4046, 0.2582, 0.7624], ["O", 0.821, 0.6631, 0.9656], ["Tb", 0.4206, 0.0069, 0.7084], ["O", 0.1744, 0.3198, 0.6027], ["O", 0.4231, 0.802, 0.8556], ["O", 0.7229, 0.7172, 0.8333], ["Tb", 0.2951, 0.8205, 0.6305], ["Sr", 0.6407, 0.1295, 0.6352], ["Tb", 0.2168, 0.5011, 0.9332], ["O", 0.3323, 0.1825, 0.9662], ["O", 0.8411, 0.1656, 0.9673], ["Sr", 0.5338, 0.7589, 0.6841], ["O", 0.3359, 0.1984, 0.6587], ["Sr", 0.9997, 0.6978, 0.9324], ["O", 0.1571, 0.8506, 0.6031], ["Tb", 0.5444, 0.6822, 0.8705], ["O", 0.5361, 0.7575, 0.7909], ["O", 0.1968, 0.8252, 0.8135], ["Tb", 0.5151, 0.8444, 0.9371], ["Tb", 0.2341, 0.8215, 0.8762], ["O", 0.409, 0.9195, 0.9078], ["O", 0.3219, 0.6614, 0.6045], ["O", 0.2341, 0.5184, 0.7166], ["Tb", 0.0423, 0.351, 0.8751], ["O", 0.8432, 0.3399, 0.6632], ["O", 0.1348, 0.2082, 0.8594], ["Tb", 0.9497, 0.757, 0.8176], ["O", 0.6835, 0.4817, 0.661], ["O", 0.7754, 0.8003, 0.9116], ["Sr", 0.2753, 0.3208, 0.6936], ["O", 0.6827, 0.8483, 0.9653], ["O", 0.8067, 0.1225, 0.6036], ["Tb", 0.5993, 0.0427, 0.8745], ["O", 0.3342, 0.6712, 0.965], ["O", 0.667, 0.326, 0.9655], ["O", 0.2272, 0.3055, 0.77], ["O", 0.0884, 0.2529, 0.6579], ["O", 0.4681, 0.2507, 0.7188], ["O", 0.4459, 0.6208, 0.9133], ["Tb", 0.7181, 0.9165, 0.8181], ["O", 0.1135, 0.6279, 0.6553], ["O", 0.9079, 0.2059, 0.7837], ["O", 0.7825, 0.4841, 0.9153]]}, "definitions": "The barrier for holes is the channel's valence edge less the insulator's, and that for electrons is the insulator's conduction edge less the channel's. By our own rule, the glass's valence edge passes over one filled level for every 20 anions, which in oxides usually puts it 0.2 to 0.7 eV under the highest, and with nitrogen can put it further. Its conduction edge passes over up to as many empty levels that are spread over fewer than ten atoms.", "run_times": ["r²SCAN and HSE06 on the channel's crystal in our DFT code (8 atoms): 8 s on 16 vCPUs (Intel Xeon).", "melt, quench and vibrations of the glass with PET-MAD, 6 runs (96 atoms): 1,608 to 1,834 s each on 4 vCPUs (AMD EPYC).", "r²SCAN relaxation of the glass in our DFT code, 6 runs (96 atoms): 208 to 1,047 s each on 16 vCPUs (Intel Xeon).", "levels of the glass in our DFT code, once with HSE06 and twice with dielectric-dependent PBE0, 6 runs (96 atoms): 260 to 609 s each on 16 vCPUs (Intel Xeon).", "melt and quench of the insulator on the channel with PET-MAD, 10 runs (276 atoms): 628 to 2,220 s each on 16 vCPUs (AMD EPYC, Intel Xeon).", "r²SCAN relaxation of the stack in our DFT code, 10 runs (372 atoms): 329 to 568 s each on 16 vCPUs (Intel Xeon)."]}